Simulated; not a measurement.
{"formula": "Mg4RhPd", "space_group": "P4/mmm", "property": "electric field gradients and quadrupole couplings", "method": {"name": "r²SCAN", "program": "our DFT code", "known_error": "In our tests on 74 crystals, 83 quadrupole couplings of various elements lay typically 10% from the measured ones, and within 25% four times in five, though small ones can be far off."}, "notes": ["The gradients are for atoms at rest. Vzz is the tensor's principal value of largest size. A coupling is the size of eQVzz/h, for the isotope's tabulated quadrupole moment Q (Stone, IAEA, INDC(NDS)-0833, 2021). A site's number counts its element's sites in the structure's order.", "The gradient at Pd is what is left of large parts that cancel. In our repeats of gradients over 0.3 × 10²¹ V/m² that passed our other checks, our DFT code's and VASP's sizes differed by over a quarter at 3 of 36 sites of Pd and 12 of 55 of Pt."], "caution": "Some of these results are doubtful; see the notes after them.", "structure": {"cell": {"a": 3.189, "c": 10.238}, "sites": [["Mg", "2g", 0, 0, 0.3512], ["Mg", "2h", 0.5, 0.5, 0.1402], ["Rh", "1a", 0, 0, 0], ["Pd", "1d", 0.5, 0.5, 0.5]], "relaxed_in": "r²SCAN", "starting_structure": "a calculated one from the Alexandria database"}, "values": {"sites": {"Mg1": {"Vzz_1e21_V_per_m2": 0.38, "asymmetry": 0.0, "Vzz_axis": "along c (towards a neighbouring Mg)", "isotope": "25Mg", "quadrupole_coupling_size_MHz": 1.82, "highest_NQR_line_MHz": 0.547}, "Mg2": {"Vzz_1e21_V_per_m2": 0.69, "asymmetry": 0.0, "Vzz_axis": "along c (towards a neighbouring Mg)", "isotope": "25Mg", "quadrupole_coupling_size_MHz": 3.31, "highest_NQR_line_MHz": 0.993}, "Rh": {"Vzz_1e21_V_per_m2": 2.9, "asymmetry": 0.0}, "Pd": {"Vzz_1e21_V_per_m2": 0.35, "asymmetry": 0.0, "isotope": "105Pd", "quadrupole_coupling_size_MHz": 5.61, "highest_NQR_line_MHz": 1.68}}}, "ground_state": {"method": "r²SCAN", "program": "our DFT code", "energy_above_hull_meV_per_atom": 8, "magnetic_order": "none"}, "notes_on_the_results": {"notes": ["At Rh and Pd, a coarser mesh of k-points may change the gradient by up to a quarter, or by 0.04 × 10²¹ V/m² where it is small."]}, "run_times": {"this_property": ["Our DFT code, r²SCAN single point with electric field gradients (6 atoms, 3,888 k-points): 10 s on 16 vCPUs (AMD EPYC).", "Our DFT code, r²SCAN single point with electric field gradients (6 atoms, 1,800 k-points): 15 s on 4 vCPUs (AMD EPYC).", "Together these used 3.7 vCPU-minutes."]}}